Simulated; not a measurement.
{"formula": "Cs2CuCl4", "space_group": "Pnma", "property": "relaxed structure and ground state", "method": {"name": "r²SCAN0", "program": "dft", "in_general": "The crystal is relaxed with density functional theory in a plane-wave PAW code, using r²SCAN0, a hybrid of r²SCAN with a quarter of exact exchange, with spin. DFT starts from a learned potential's guess (PET-MAD or PET-OMat) where that lies near the starting structure, and from the starting structure too where the guess goes far. A few collinear magnetic orders are tried wherever a moment survives, and the relaxation keeps the starting symmetry unless such an order lowers it. All this is at 0 K, for perfectly ordered crystals, without zero-point energy, spin–orbit coupling, a Hubbard U or long-range dispersion forces. Here r²SCAN relaxes each crystal first and searches its magnetic orders. r²SCAN0 then relaxes it again on a coarser k-mesh, and its energy is corrected to the usual mesh by the change that r²SCAN shows between the two. In HSE06, where we tested it, that leaves an error of about 2 meV per atom in an insulator, and up to 20 in a metal. Where both functionals give a crystal no moments and a gap of over 0.15 eV, and r²SCAN shows that the coarser mesh displaces its structure, that is corrected in the same way."}, "values": {"volume_Å3_per_atom": 33.13, "density_g_per_cm3": 3.37, "formation_energy_eV_per_atom": -1.745, "band_gap_eV": 3.94, "least_direct_gap_eV": 3.94, "magnetic_order": "ferromagnetic", "net_spin_moment_μB_per_formula_unit": 1.0, "largest_atomic_spin_moment_μB": 0.74}, "structure": {"cell": {"a": 9.812, "b": 7.605, "c": 12.43}, "sites": [["Cs", "4c", 0.0056, 0.25, 0.1735], ["Cs", "4c", 0.1324, 0.25, 0.6018], ["Cu", "4c", 0.2315, 0.25, 0.9178], ["Cl", "4c", 0.0068, 0.25, 0.8795], ["Cl", "4c", 0.3433, 0.25, 0.0759], ["Cl", "8d", 0.2057, 0.0136, 0.3566]], "relaxed_in": "r²SCAN0", "starting_structure": "a measured one from the Crystallography Open Database", "before_relaxation": {"space_group": "Pnma", "cell": {"a": 9.76, "b": 7.609, "c": 12.397}, "sites": [["Cs", "4c", 0.0056, 0.25, 0.1748], ["Cs", "4c", 0.134, 0.25, 0.6032], ["Cu", "4c", 0.2305, 0.25, 0.9181], ["Cl", "4c", 0.0054, 0.25, 0.8812], ["Cl", "4c", 0.343, 0.25, 0.0751], ["Cl", "8d", 0.2063, 0.0112, 0.3556]]}}, "measured": ["Measured at an unlisted temperature: a = 9.760 Å, b = 7.609 Å and c = 12.397 Å (McGinnety, Journal of the American Chemical Society 94, 8406, 1972; COD 4124510). The relaxed volume is 0.8% larger. In the measured cell, the relaxed fractional coordinates put every atom within 0.03 Å of its measured place."], "notes_on_the_results": {"notes": ["Relaxed Cs₂CuCl₄: space group Pnma, 28 atoms in the primitive cell, 33.13 Å³ per atom, 3.37 g/cm³", "Neighbours: Cs1 has 9 Cl at 3.47 to 3.86 Å and 1 Cu at 3.88 Å. Cs2 has 11 Cl at 3.59 to 4.07 Å and 2 Cu at 3.94 and 4.05 Å. Cu has 4 Cl (2 at 2.23, 1 at 2.25 and 1 at 2.26 Å) [CuCl₄, with angles of 99, 101, 128 and 131°]. Cl1 has 1 Cu at 2.26 Å and 5 Cs at 3.66 to 3.86 Å. Cl2 has 1 Cu at 2.25 Å and 5 Cs at 3.50 to 3.82 Å. Cl3 has 1 Cu at 2.23 Å and 5 Cs at 3.47 to 4.07 Å.", "DFT ends in this structure both from the starting structure and from a learned potential's guess. Those two relaxations were in r²SCAN, from whose result r²SCAN0 went on.", "Formation energy: −1.745 eV per atom, from bcc Cs (space group Im-3m), fcc Cu (space group Fm-3m) and Cl₂ molecules.", "Magnetism: undecided, since r²SCAN0 can't rank its best parallel and opposed orders. The results here are for the one that is ferromagnetic, with a net moment of 1.00 μB per formula unit (μ₀M = 0.050 T). The moments within atomic spheres, whose radii are about 0.4 of each atom's shortest bond and so grow with it, are Cu 0.74, Cl1 0.05, Cl2 0.05, Cl3 0.05 μB. r²SCAN searched the magnetic orders from ten collinear starts, and its best with opposed spins was then relaxed in r²SCAN0, as were parallel spins. In r²SCAN0 it lies 0.2 meV per Cu below them, which is too little to rank them. In r²SCAN itself, the best order with opposed spins lies 0.7 meV per Cu below parallel spins.", "r²SCAN had relaxed the crystal to 33.12 Å³ per atom.", "Band gap (r²SCAN0): 3.94 eV, direct, at Γ. Both edges belong to the minority spin. On this structure r²SCAN's gap is 0.73 eV, and direct."]}, "run_times": {"this_calculation": ["The learned potential PET-MAD, first guess at the structure, which DFT may not use (28 atoms): 10 s on 4 vCPUs (AMD EPYC).", "r²SCAN single point, 5 runs (28 atoms): from 14 s (18 k-points, light settings) to 49 s (12 k-points, spin-polarised) on 4 vCPUs (AMD EPYC), summing to 2.6 min.", "r²SCAN single point, 22 runs (spin-polarised): from 10 s (28 atoms, 18 k-points, light settings) to 54 s (56 atoms, 24 k-points) on 16 vCPUs, summing to 9.4 min.", "r²SCAN relaxation, 2 runs (28 atoms, spin-polarised): 14 s (12 k-points, 3 steps) and 54 s (24 k-points, 6 steps) on 16 vCPUs (AMD EPYC).", "r²SCAN0 single point, 3 runs (spin-polarised): from 34 s (28 atoms, 4 k-points) to 57 s (28 atoms, 8 k-points) on 32 vCPUs (AMD EPYC), summing to 2.1 min.", "PBEsol+U single point, 4 runs (spin-polarised): from 15 s (28 atoms, 4 k-points) to 41 s (56 atoms, 2 k-points) on 4 vCPUs (AMD EPYC), summing to 96 s.", "PBEsol+U search for the lowest filling of the orbitals, 2 runs (spin-polarised, light settings): 1.8 min (56 atoms, 2 k-points) and 2.7 min (28 atoms, 4 k-points) on 4 vCPUs (AMD EPYC).", "r²SCAN0 single point, 2 runs (spin-polarised): 2.4 min (28 atoms, 4 k-points) and 11 min (56 atoms, 2 k-points) on 32 vCPUs (AMD EPYC).", "r²SCAN0 relaxation, 2 runs (spin-polarised, 5 steps): 91 s (28 atoms, 4 k-points) and 2.3 min (56 atoms, 2 k-points) on 32 vCPUs (AMD EPYC).", "r²SCAN single point with band energies, 2 runs (28 atoms, 54 k-points, spin-polarised): 35 s (bands at 4 k-points) and 59 s (bands at 57 k-points) on 16 vCPUs.", "Together these used 14 vCPU-hours."]}}